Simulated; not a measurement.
{"formula": "KBaTaO4", "space_group": "I4mm", "property": "refractive index and optical absorption", "method": {"name": "r²SCAN by independent particles, moved to HSE06's gap, without excitons, local fields, phonons or spin–orbit coupling", "program": "dft", "known_error": "In our tests on 54 crystals with direct gaps over 1.2 eV, it missed the refractive index measured below the gap by 3% on average, while Abbe numbers were about a quarter too high, and absorption near the edge was often only half the measured."}, "notes": ["The onsets share the error of HSE06's gap. In our tests on 25 oxides of early transition metals to which it gave 2 to 4 eV, HSE06 missed the measured gap, mostly an edge of absorption, by 0.4 eV on average, and was usually too wide.", "Coordinates of k are in the reciprocal axes of the conventional cell.", "The remaining notes are on the crystal's structure and ground state.", "The gap in r²SCAN is typically 20 to 30% too narrow, by our tests."], "caution": "Some of these results are doubtful; see the notes after them.", "values": {"refractive_index_at_long_wavelengths": 1.96, "electronic_permittivity": 3.85, "refractive_index_at_589_nm": 2.01, "refractive_index_at_589_nm_by_polarisation": {"across c": 1.98, "along c": 2.05}, "birefringence_at_long_wavelengths": 0.061, "birefringence_at_589_nm": 0.064, "abbe_number": 31, "onset_of_direct_absorption_at_1_per_μm_eV": 4.74, "onset_above_band_gap_eV": 1.22, "onset_of_direct_absorption_at_10_per_μm_eV": 5.1, "direct_absorption_at_589_nm_per_μm": 0, "efficiency_of_an_ideal_solar_cell_0.5_μm_thick_by_direct_absorption_percent": 0.0}, "structure": {"cell": {"a": 4.019, "c": 13.487}, "sites": [["K", "2a", 0, 0, 0], ["Ba", "2a", 0, 0, 0.305], ["Ta", "2a", 0, 0, 0.6453], ["O", "2a", 0, 0, 0.504], ["O", "2a", 0, 0, 0.7964], ["O", "4b", 0, 0.5, 0.1531]], "relaxed_in": "r²SCAN", "starting_structure": "a calculated one from the Alexandria database"}, "ground_state": {"method": "r²SCAN", "program": "dft", "energy_above_hull_meV_per_atom": 0, "magnetic_order": "none"}, "notes_on_the_results": {"notes": ["Every transition is moved up by 0.98 eV, which makes the least direct gap 3.83 eV, as in HSE06. The band gap in HSE06 is 3.52 eV, and without phonons nothing is absorbed between the two.", "The transition across r²SCAN's least direct gap, at the zone-boundary point k = (0, 0, 1), is forbidden or nearly so: its Kane energy 2|p|²/m is under 0.01 eV. The first transition at that point whose mean Kane energy is 1 eV or more lies 0.99 eV higher.", "Direct absorption that is under 1 per μm, but can still matter in a thick piece, begins at the least direct gap of 3.83 eV.", "Some polarisation reaches 1 per μm at 4.73 eV, and at 5.48 eV all of them do, a spread of 0.75 eV. By axis, it is first reached at 4.73 eV across c and 5.48 eV along c.", "Up to 11 eV, the mean ε₂, smoothed by 0.1 eV, has peaks of 6.0 at 6.5 eV and 3.8 at 9.8 eV.", "Spin–orbit coupling, which is left out, narrows the least direct gap by 0.06 eV, and may move the onsets by as much."]}, "run_times": {"this_property": ["HSE06 single point with band energies (7 atoms, 147 k-points, bands at 5 k-points): 18 s on 16 vCPUs (Intel Xeon).", "r²SCAN single point with independent-particle optics (7 atoms, 147 k-points, 62 bands, k·p interpolation between the k-points): 26 s on 4 vCPUs (Intel Xeon).", "r²SCAN single point with independent-particle optics (7 atoms, 147 k-points, 1 k-point for the optics, 23 empty bands): 11 s on 4 vCPUs (Intel Xeon).", "Together these used 7.3 vCPU-minutes."]}}